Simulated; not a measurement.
{"material": "amorphous SiO₂/largely crystalline HfO₂ with an oxide layer of 75% Mg and 25% Li", "family": "dipole layers between amorphous silica and largely crystalline hafnia", "design": {"dopant": "Mg", "codopant": "Li", "share": 25}, "added_cations_1e14_per_cm2": {"Li": 1.81, "Mg": 5.44}, "method": "Learned potentials made this structure. NEP89 quenched the two films, and PET-MAD relaxed them, and then, with every mass set to 25 u, melted the middle of the stack at 5000 K, held it at 3200 K for 4.5 ps, cooled it to 1400 K in 9 ps and then to 100 K, and relaxed it. r²SCAN at 500 eV (PAW, Γ point, dipole correction) then relaxed it for up to 12 steps, towards 0.12 eV/Å. Atoms tagged 0 stayed where the potentials put them, and those tagged 2 moved as one body. The undoped stacks' and crystalline oxides' values were calculated beforehand in the DFT code, with the same PAW files. A threshold shift is the vacuum step of a blank, which is the same stack with a layer of HfO₂, less this stack's.", "check_against_measurements": "This method missed its check: for six elements, differences between mean shifts were 0.32 V off, where 0.25 was allowed and predicting no change gives 0.44. That supports a large change's direction, and not its size. The other quantities are unchecked. No measured shift was compared for Li.", "limits": "There is no silicon channel, gate metal or fixed charge, and the layer was put at the interface by hand. The potentials have no explicit long-range electrostatics. PET-MAD's energies favour large dipoles more than r²SCAN's do, so it probably exaggerates differences between layers. The slab's free faces can set its gap. The melt's height is fixed by an assumed volume for each oxide, which the added thickness mostly repeats.", "note": "This is one small glass. Its step scatters from glass to glass by 0.6 to 1.2 V, depending on the layer, so only the mean of many is a prediction. A state's shares are as the DFT code divides it among the atoms, and another division would give other shares.", "zero_of_the_shifts": "The blank only adds HfO₂ to HfO₂, which should shift nothing, yet its vacuum step lies 0.26 ± 0.05 V from that of the stack with no layer, for an unknown cause. So the zero of these shifts is unsure by about that much, and those from the blank were mostly more negative than the measured ones.", "threshold_shift_of_all_cells_V": {"mean": -0.521, "standard_error": 0.086, "cells": 126, "mean_from_the_stack_with_no_layer": -0.262}, "r2SCAN": {"vacuum_step_hafnia_less_silica_eV": 0.231, "slab_gap_eV": 3.86, "highest_filled_state_shares": {"Si": 0.0, "O": 0.96, "Hf": 0.04, "Mg": 0.0, "Li": 0.0}, "lowest_empty_state_shares": {"Si": 0.23, "O": 0.69, "Hf": 0.03, "Mg": 0.03, "Li": 0.01}, "threshold_shift_V": -1.836, "largest_force_left_eV_per_angstrom": 0.105, "dopants": {"Li": {"effective_coordination_number": 3.17, "oxygen_bond_angstrom": 2.013, "share_of_its_oxygens_on_Si": 0.29, "share_of_its_oxygens_on_Hf": 0.71}, "Mg": {"effective_coordination_number": 4.48, "oxygen_bond_angstrom": 2.059, "share_of_its_oxygens_on_Si": 0.46, "share_of_its_oxygens_on_Hf": 0.67}}, "Si_O_Si_bridges": 43, "oxygens_on_one_Si": 9, "O_O_bonds": 0}, "structure_from_the_learned_potentials": {"cell_angstrom": [10.5, 10.5, 28.0], "elements": "Si Si O O Si O O Si O Si Si Si O O O O Si Si O O O O Si O O O O O Si O Si O O O O O Si O Si O Si O O O O O O O O O Si O Si Si Si Si O Si O O O O O Si Si O O O O O O Si O Hf O Hf O O O O O O O O O Hf O Hf Hf O O O O O O Hf Hf O Hf Hf O O O O O O Hf Hf O Hf Hf Hf O O Hf O Hf O O Hf O Hf O O Hf Hf O Hf O O O O O O Hf O O O O Hf O Hf O O O O Mg Mg O Li Li O Mg O O O Mg Mg Mg", "tags": "011000010001101000101101010110100101011010111000000101110001111011010101222121111121211212211212111121122221112122212222222212112221112211221111111111111111111", "positions_angstrom": [[4.136, 7.156, 6.373], [5.996, 8.596, 11.4], [3.389, 0.175, 14.482], [8.192, 3.64, 8.691], [0.783, 10.255, 6.025], [3.46, 0.611, 9.057], [5.888, 6.121, 8.592], [3.612, 5.35, 12.474], [10.328, 5.417, 7.97], [1.398, 2.364, 6.519], [1.23, 7.497, 5.944], [5.32, 7.291, 14.02], [7.512, 7.968, 11.1], [1.045, 3.868, 6.095], [2.604, 2.78, 10.133], [9.166, 0.664, 8.89], [3.33, 0.616, 7.45], [4.938, 7.411, 8.988], [4.952, 6.043, 13.057], [4.761, 0.127, 6.91], [5.378, 1.681, 12.987], [6.518, 7.208, 15.106], [5.347, 4.935, 7.57], [3.306, 0.595, 11.646], [4.253, 4.158, 8.479], [5.662, 8.495, 12.986], [7.31, 9.97, 7.126], [1.064, 6.163, 10.022], [8.876, 7.177, 10.739], [4.71, 5.647, 6.254], [8.793, 3.961, 10.171], [0.608, 2.029, 7.9], [0.932, 1.259, 5.39], [0.976, 0.738, 10.18], [3.703, 7.352, 7.932], [4.065, 4.663, 11.087], [5.804, 9.42, 7.194], [5.094, 2.264, 10.414], [9.112, 4.144, 12.981], [8.168, 1.87, 6.745], [10.414, 1.622, 9.292], [9.794, 10.191, 6.621], [8.998, 9.568, 13.655], [5.812, 10.203, 11.101], [2.301, 6.341, 12.214], [0.265, 6.257, 5.501], [1.03, 7.616, 7.574], [5.348, 8.243, 6.126], [2.071, 10.156, 7.043], [5.714, 8.797, 8.698], [7.937, 3.423, 7.118], [10.11, 2.981, 10.104], [8.584, 0.428, 7.368], [2.526, 1.164, 10.262], [4.07, 3.492, 9.982], [0.816, 6.047, 11.632], [6.418, 3.913, 6.941], [10.377, 4.962, 6.408], [2.784, 7.264, 5.516], [4.884, 7.624, 10.613], [8.538, 5.402, 13.718], [8.257, 3.579, 11.666], [1.508, 9.401, 13.315], [0.256, 6.779, 8.739], [5.074, 1.085, 11.589], [8.766, 5.595, 10.344], [2.973, 2.084, 6.82], [9.594, 7.743, 9.376], [0.846, 8.879, 5.174], [0.223, 4.666, 12.345], [8.918, 4.305, 6.163], [2.312, 0.268, 13.286], [3.553, 0.369, 22.762], [10.172, 7.366, 21.298], [6.039, 2.117, 20.998], [8.631, 5.611, 18.697], [6.036, 5.616, 21.006], [4.657, 7.108, 18.936], [9.77, 2.495, 17.105], [4.73, 3.834, 19.083], [1.345, 7.118, 15.122], [7.078, 1.681, 17.756], [0.787, 9.115, 21.006], [7.076, 6.113, 17.506], [0.785, 5.617, 21.012], [8.125, 9.452, 15.37], [1.762, 2.05, 17.043], [2.26, 2.118, 22.39], [5.771, 0.098, 17.409], [8.801, 3.866, 22.767], [8.762, 2.122, 20.803], [1.911, 6.006, 17.456], [4.657, 2.007, 16.856], [3.515, 2.124, 20.806], [2.09, 0.37, 18.84], [10.172, 3.867, 21.295], [0.539, 0.494, 17.477], [9.856, 0.589, 19.083], [0.734, 3.874, 17.403], [8.666, 2.254, 18.786], [6.037, 9.116, 21.003], [9.558, 2.874, 13.904], [9.965, 3.951, 19.183], [3.513, 9.115, 20.81], [3.55, 3.866, 22.765], [8.759, 5.616, 20.81], [2.258, 5.615, 22.395], [0.254, 7.345, 17.001], [4.773, 0.51, 19.134], [3.236, 1.939, 18.601], [2.258, 9.115, 22.394], [2.694, 5.7, 15.456], [8.801, 0.369, 22.757], [8.8, 7.366, 22.768], [7.508, 9.115, 22.391], [9.974, 7.193, 18.923], [10.176, 0.367, 21.29], [6.36, 3.865, 22.816], [3.51, 5.616, 20.808], [7.509, 2.118, 22.387], [3.55, 7.366, 22.763], [4.925, 0.367, 21.292], [6.362, 0.368, 22.816], [1.11, 3.865, 22.822], [3.484, 5.408, 18.715], [7.507, 5.615, 22.393], [4.016, 7.435, 15.014], [6.052, 3.577, 17.372], [1.112, 0.368, 22.816], [1.11, 7.369, 22.826], [6.359, 7.367, 22.819], [6.515, 0.301, 15.448], [9.374, 0.268, 16.095], [4.404, 5.318, 16.801], [4.922, 3.866, 21.291], [8.762, 9.113, 20.808], [2.204, 3.78, 18.818], [1.353, 4.24, 15.53], [0.788, 2.118, 21.003], [4.922, 7.364, 21.292], [7.426, 3.916, 18.843], [5.556, 7.443, 17.105], [6.91, 8.929, 17.349], [9.721, 5.389, 16.968], [3.042, 4.459, 13.703], [1.397, 1.559, 13.204], [8.033, 5.758, 15.557], [10.482, 8.24, 13.815], [4.308, 9.186, 17.001], [3.343, 9.456, 18.946], [10.04, 0.754, 13.347], [7.225, 3.753, 15.833], [2.823, 9.021, 15.552], [9.254, 7.757, 15.746], [10.113, 7.2, 11.923], [1.192, 9.158, 16.856], [8.537, 2.239, 15.566], [4.957, 1.304, 14.789], [1.199, 3.368, 13.782]]}, "structure_after_r2SCAN": {"cell_angstrom": [10.5, 10.5, 28.0], "elements": "Si Si O O Si O O Si O Si Si Si O O O O Si Si O O O O Si O O O O O Si O Si O O O O O Si O Si O Si O O O O O O O O O Si O Si Si Si Si O Si O O O O O Si Si O O O O O O Si O Hf O Hf O O O O O O O O O Hf O Hf Hf O O O O O O Hf Hf O Hf Hf O O O O O O Hf Hf O Hf Hf Hf O O Hf O Hf O O Hf O Hf O O Hf Hf O Hf O O O O O O Hf O O O O Hf O Hf O O O O Mg Mg O Li Li O Mg O O O Mg Mg Mg", "tags": "011000010001101000101101010110100101011010111000000101110001111011010101222121111121211212211212111121122221112122212222222212112221112211221111111111111111111", "positions_angstrom": [[4.136, 7.156, 6.373], [6.017, 8.652, 11.318], [3.428, 0.358, 14.367], [8.192, 3.64, 8.691], [0.783, 10.255, 6.025], [3.46, 0.611, 9.057], [5.888, 6.121, 8.592], [3.668, 5.37, 12.416], [10.328, 5.417, 7.97], [1.398, 2.364, 6.519], [1.23, 7.497, 5.944], [5.318, 7.39, 13.894], [7.518, 7.988, 11.039], [1.045, 3.868, 6.095], [2.614, 2.802, 10.127], [9.166, 0.664, 8.89], [3.33, 0.616, 7.45], [4.938, 7.411, 8.988], [4.997, 6.118, 12.952], [4.761, 0.127, 6.91], [5.47, 1.775, 12.847], [6.525, 7.31, 14.952], [5.347, 4.935, 7.57], [3.356, 0.633, 11.602], [4.253, 4.158, 8.479], [5.66, 8.617, 12.892], [7.31, 9.97, 7.126], [1.109, 6.19, 9.991], [8.892, 7.198, 10.718], [4.71, 5.647, 6.254], [8.813, 3.982, 10.15], [0.608, 2.029, 7.9], [0.932, 1.259, 5.39], [0.99, 0.743, 10.164], [3.703, 7.352, 7.932], [4.12, 4.689, 11.031], [5.804, 9.42, 7.194], [5.124, 2.276, 10.299], [9.116, 4.204, 12.908], [8.168, 1.87, 6.745], [10.416, 1.622, 9.294], [9.794, 10.191, 6.621], [8.994, 9.67, 13.413], [5.863, 10.252, 10.977], [2.344, 6.355, 12.173], [0.265, 6.257, 5.501], [1.03, 7.616, 7.574], [5.348, 8.243, 6.126], [2.071, 10.156, 7.043], [5.714, 8.797, 8.698], [7.937, 3.423, 7.118], [10.126, 2.996, 10.082], [8.584, 0.428, 7.368], [2.532, 1.189, 10.25], [4.084, 3.498, 9.961], [0.849, 6.08, 11.598], [6.418, 3.913, 6.941], [10.377, 4.962, 6.408], [2.784, 7.264, 5.516], [4.878, 7.658, 10.597], [8.55, 5.512, 13.552], [8.244, 3.604, 11.617], [1.582, 9.488, 13.241], [0.256, 6.779, 8.739], [5.136, 1.122, 11.49], [8.797, 5.618, 10.304], [2.973, 2.084, 6.82], [9.597, 7.758, 9.342], [0.846, 8.879, 5.174], [0.236, 4.697, 12.261], [8.918, 4.305, 6.163], [2.357, 0.372, 13.174], [3.541, 0.558, 22.536], [10.161, 7.556, 21.072], [6.027, 2.307, 20.772], [8.627, 5.782, 18.496], [6.024, 5.806, 20.779], [4.639, 7.291, 18.725], [9.75, 2.644, 16.882], [4.718, 4.018, 18.87], [1.327, 7.246, 14.924], [7.097, 1.853, 17.511], [0.776, 9.305, 20.78], [7.062, 6.28, 17.332], [0.773, 5.807, 20.785], [8.122, 9.6, 15.134], [1.752, 2.224, 16.79], [2.248, 2.307, 22.164], [5.793, 0.264, 17.198], [8.789, 4.055, 22.54], [8.75, 2.312, 20.576], [1.905, 6.196, 17.252], [4.659, 2.198, 16.638], [3.503, 2.314, 20.58], [2.102, 0.544, 18.59], [10.16, 4.056, 21.069], [0.541, 0.664, 17.249], [9.861, 0.772, 18.846], [0.701, 4.026, 17.191], [8.661, 2.429, 18.569], [6.026, 9.306, 20.777], [9.556, 2.945, 13.825], [9.956, 4.129, 18.954], [3.501, 9.304, 20.583], [3.539, 4.056, 22.538], [8.747, 5.805, 20.584], [2.247, 5.805, 22.169], [0.244, 7.511, 16.804], [4.781, 0.705, 18.899], [3.236, 2.115, 18.37], [2.246, 9.305, 22.167], [2.672, 5.847, 15.294], [8.789, 0.559, 22.53], [8.788, 7.556, 22.542], [7.496, 9.305, 22.165], [9.963, 7.372, 18.696], [10.164, 0.557, 21.063], [6.348, 4.055, 22.59], [3.498, 5.805, 20.582], [7.498, 2.307, 22.16], [3.538, 7.555, 22.537], [4.914, 0.557, 21.066], [6.35, 0.558, 22.59], [1.098, 4.055, 22.596], [3.467, 5.581, 18.516], [7.496, 5.805, 22.167], [4.0, 7.569, 14.841], [6.033, 3.784, 17.172], [1.101, 0.557, 22.59], [1.098, 7.558, 22.6], [6.348, 7.557, 22.592], [6.555, 0.504, 15.244], [9.391, 0.411, 15.819], [4.397, 5.473, 16.606], [4.91, 4.056, 21.065], [8.75, 9.302, 20.582], [2.195, 3.952, 18.577], [1.293, 4.434, 15.328], [0.776, 2.308, 20.777], [4.91, 7.554, 21.066], [7.424, 4.087, 18.619], [5.559, 7.617, 16.933], [6.923, 9.101, 17.129], [9.701, 5.563, 16.753], [3.126, 4.46, 13.628], [1.402, 1.633, 13.04], [8.043, 5.89, 15.387], [10.501, 8.371, 13.705], [4.329, 9.359, 16.788], [3.355, 9.636, 18.721], [10.03, 0.85, 13.309], [7.187, 3.927, 15.62], [2.828, 9.178, 15.374], [9.255, 7.929, 15.534], [10.154, 7.242, 11.863], [1.184, 9.322, 16.627], [8.416, 2.319, 15.432], [4.97, 1.533, 14.653], [1.206, 3.415, 13.691]]}, "run_times": ["melt and quench of 2 cells with the learned potential PET-MAD, 64 runs (159 atoms): 2,486 to 4,878 s each on 4 vCPUs (AMD EPYC, Intel Xeon).", "r²SCAN relaxation, 127 runs (159 atoms): 87 to 1,360 s each on 16 vCPUs (AMD EPYC, Intel Xeon).", "HSE06 single point, 4 runs (159 atoms): 569 to 758 s each on 16 vCPUs (Intel Xeon)."]}